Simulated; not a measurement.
{"formula": "CuMg2Nb2O8", "space_group": "C2/c", "property": "Bader charges", "method": {"name": "r²SCAN+U (U = 3 eV on Cu), with Bader's analysis of the density", "program": "our DFT code", "known_error": "In our tests on over 100 crystals, our DFT code's and VASP's mean charges of an element differed by 0.01 e in the median, and by about 0.3 e at most, in perchlorates, where our DFT code's match a calculation with all the electrons."}, "notes": ["Sites are numbered by element in the order of the structure's list, and are given only where an element's atoms differ by 0.05 e or more.", "A Bader charge is not an oxidation state: in a salt it's usually smaller, and in an alloy it also counts how the atoms share the space.", "Our own script averages the atoms' charges, and gives any maximum of the density on a bond between two like atoms of a non-metal or metalloid to those atoms.", "The remaining notes are on the crystal's structure and ground state.", "In our tests on ten oxides and oxychlorides of divalent Cu, the gap in r²SCAN with a U missed measured ones by 0.4 eV on average, and was from 1.0 too narrow to 0.4 too wide.", "r²SCAN+U can choose the wrong magnetic order, or give one to a crystal that really has none."], "caution": "The crystal's structure or ground state is in some doubt; see the notes after the results.", "structure": {"cell": {"a": 18.893, "b": 5.988, "c": 5.094, "beta": 90.99}, "sites": [["Cu", "4e", 0, 0.1514, 0.25], ["Mg", "8f", 0.2292, 0.1402, 0.2466], ["Nb", "8f", 0.1153, 0.3324, 0.7345], ["O", "8f", 0.0574, 0.1325, 0.5632], ["O", "8f", 0.0716, 0.3895, 0.0683], ["O", "8f", 0.1878, 0.3971, 0.4517], ["O", "8f", 0.1902, 0.145, 0.8793]], "relaxed_in": "r²SCAN+U (U = 3 eV on Cu)", "starting_structure": "a calculated one from the Alexandria database"}, "values": {"mean_charges_e": {"Cu": 1.35, "Mg": 1.75, "Nb": 2.84, "O": -1.32}, "charges_of_unlike_sites_e": {"O1": -1.14, "O2": -1.2, "O3": -1.46, "O4": -1.46}, "mean_basin_volumes_Å3": {"Cu": 9.1, "Mg": 4.7, "Nb": 9.3, "O": 13.4}}, "ground_state": {"method": "r²SCAN+U", "program": "our DFT code", "energy_above_hull_meV_per_atom": 53, "magnetic_order": "ferromagnetic", "kind_of_order_is_decided_in_this_method": false}, "notes_on_the_results": {"notes": ["The remaining notes are on the crystal's structure and ground state.", "The magnetic order is undecided, since the lowest states are too close to rank with confidence."]}, "run_times": {"this_property": ["Our DFT code, r²SCAN+U single point with Bader charges (26 atoms, 128 k-points, spin-polarised): 89 s on 16 vCPUs (Intel Xeon)."]}}